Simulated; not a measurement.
{"reaction": "[ZnCl(OAc)]2 → 2 ZnCl(OAc)", "what": "Splitting the dimer of (acetato)chlorozinc, in the gas", "ligands": {"OAc": "acetato"}, "about": "Each species is calculated as one uncharged molecule in vacuum, in its lowest form found, whatever its form in a real solid, liquid or vapour. Molecules are chosen to fill series, and some have never been made.", "series": ["Splitting the dimer of ZnClZ, in the gas"], "method": {"program": "The DFT code, in Gaussian basis sets, with all electrons and scalar relativity (X2C).", "structures": "Shapes, conformers and spins were searched with the learned potential OrbMol-v2. The lowest few of each spin were then relaxed in PBE0-D3(BJ), which also gave the harmonic vibrations. That used x2c-TZVPPall on C and H, and the energies' basis on other atoms.", "energies": "Single points on those structures, each with a search for lower electronic states, in x2c-TZVPPall (quadruple zeta from K on) with added diffuse functions, and with no counterpoise correction. Open shells are unrestricted, and so is a singlet where that lowers it. Each species has the spin that is lowest in ωB97M-V, which is the main method. ωB97M(2) is a double hybrid.", "CCSD(T)": "On restricted Hartree–Fock orbitals, in x2c-TZVPPall, plus MP2's change on going to x2c-QZVPPall with added diffuse functions. Hf to Hg instead have cc-pwCVTZ-PP and cc-pwCVQZ-PP, with core potentials. The valence is correlated, with any shells just under it, and the rest is frozen. It isn't extrapolated to a complete basis.", "thermal_terms": "An ideal gas at 1 bar, of rigid rotors with PBE0-D3(BJ)'s unscaled harmonic vibrations. The entropy of modes under about 100 cm⁻¹ is damped by Grimme's formula. Only one conformer counts, so entropies and free energies of floppy molecules are rough. All the methods share these terms, and the spin–orbit shift.", "charges_and_bond_orders": "Intrinsic charges and spin populations come from the DFT code's own form of intrinsic atomic orbitals, and bond orders are Wiberg–Mayer indices in similar orbitals.", "spin_orbit_coupling": "Only degenerate radicals' first-order lowering is counted, from their PBE0 orbitals, or for a free atom from the DFT code's built-in PBE atom."}, "check_against_measurements": "This reaction counts as unchecked, as the check had too few cases like it. On 20 measured enthalpies of splitting dimers (halides of Li, Na, K, Al, Ga, In, Sn and Fe, and Al2Me6), ωB97M-V is off by a mean of 5 kJ/mol (3.1%), and passes the marks that were set beforehand.", "check_of_the_search": "Of 139 random reactions that were searched again, with 2.5 times the effort and other random starts, 0 of 263 species and 2 of 32 saddles came out over 4 kJ/mol lower. The largest fall in a barrier was 41 kJ/mol (13%). The reaction enthalpies moved by a mean of 0.1 kJ/mol (0.04%). That leaves out 1 whose repeat hadn't ended.", "products_less_reactants": {"enthalpy_at_298_K_kJ_per_mol": {"ωB97M-V": 111.9, "PBE0-D3(BJ)": 112.4, "r²SCAN-D4": 118.3, "ωB97M(2)": 113.2, "CCSD(T)": 115.1}, "agreement": "The 5 values agree on its sign. They span 6 kJ/mol, or 6% of ωB97M-V's.", "its_parts_kJ_per_mol": {"ωB97M-V electronic energy": 116.8, "spin–orbit shift": 0.0, "PBE0-D3(BJ) zero-point energy": -2.9, "heating to 298 K": -1.9}, "PBE0-D3(BJ)_entropy_at_298_K_J_per_mol_K": 177, "ωB97M-V_Gibbs_energy_at_1_bar_kJ_per_mol": {"298 K": 59, "500 K": 21, "700 K": -17}, "D3(BJ)_dispersion's_part_of_PBE0's_value_kJ_per_mol": 13.9}, "ceilings_on_the_rate": {"method": "A rough ceiling, as no path was searched: the equilibrium constant, times the rate at which the two products would rejoin if every collision of hard spheres 5 Å across did so, and at most kT/h. A barrier to rejoining, a change of spin or the need to line up makes the real rate lower, perhaps by powers of ten. It's the forward rate alone, in the high-pressure limit, so a small molecule at a reactor's pressure can be far slower, and a surface far faster. The rates aren't checked against measurements, and an error of 10 kJ/mol changes one 8-fold at 300 °C. The methods share their entropies, whose error can be tenfold too, and isn't in the spread.", "200 °C": {"log10_of_the_rate_per_s": {"ωB97M-V": 6.5, "PBE0-D3(BJ)": 6.4, "r²SCAN-D4": 5.8, "ωB97M(2)": 6.3, "CCSD(T)": 6.1}, "spread_across_methods_in_powers_of_ten": 0.7, "in_ωB97M-V": {"set_by": "the products' parting", "ΔH_kJ_per_mol": 109, "log10_of_the_prefactor_of_exp(−ΔH/RT)_per_s": 18.5}}, "300 °C": {"log10_of_the_rate_per_s": {"ωB97M-V": 8.6, "PBE0-D3(BJ)": 8.6, "r²SCAN-D4": 8.1, "ωB97M(2)": 8.5, "CCSD(T)": 8.4}, "spread_across_methods_in_powers_of_ten": 0.6, "in_ωB97M-V": {"set_by": "the products' parting", "ΔH_kJ_per_mol": 107, "log10_of_the_prefactor_of_exp(−ΔH/RT)_per_s": 18.4}}, "400 °C": {"log10_of_the_rate_per_s": {"ωB97M-V": 10.2, "PBE0-D3(BJ)": 10.1, "r²SCAN-D4": 9.7, "ωB97M(2)": 10.1, "CCSD(T)": 9.9}, "spread_across_methods_in_powers_of_ten": 0.5, "in_ωB97M-V": {"set_by": "the products' parting", "ΔH_kJ_per_mol": 106, "log10_of_the_prefactor_of_exp(−ΔH/RT)_per_s": 18.4}}}, "species": [{"species": "[ZnCl(OAc)]2", "name": "(acetato)chlorozinc dimer", "formula": "C4H6Cl2O4Zn2", "spin": "singlet", "starts_relaxed": {"by the learned potential": 72, "by DFT, until clearly higher": 4}, "in_PBE0-D3(BJ)": {"bonds_to_the_centre": [{"ligand": "Cl", "count": 2, "binds": "bridging", "distances_Å": {"Zn–Cl": [2.282, 2.286]}, "sum_of_those_bonds'_orders": 0.53, "ligand's_intrinsic_charge_e": -0.68}, {"ligand": "OAc", "count": 2, "binds": "by 2 of its 2 possible donor atoms", "distances_Å": {"Zn–O": [2.013, 2.013]}, "sum_of_those_bonds'_orders": 0.41, "ligand's_intrinsic_charge_e": -0.74}], "angles_degrees": {"Cl–Zn–Cl": [96], "Cl–Zn–O": [124, 125], "O–Zn–O": [66]}, "distance_between_the_centres_Å": 3.059, "bond_order_between_the_centres": 0.0, "centre's_charge_e": {"intrinsic": 1.42, "Bader": 1.26}, "dipole_moment_D": 0.01, "highest_filled_level_eV": -8.39, "orbital_gap_eV": 7.37, "zero_point_energy_kJ_per_mol": 278.6, "entropy_at_298_K_J_per_mol_K": 550, "strongest_harmonic_infrared_bands_[cm⁻¹,km/mol]": [[364, 194], [726, 142], [1450, 121], [1521, 544], [1586, 523]], "atoms_Å": "Zn 0.000 0.000 0.000; Cl -2.138 -0.078 -0.806; O 0.945 1.700 0.521; C 1.762 1.474 -0.420; C 2.903 2.401 -0.672; O 1.609 0.436 -1.128; H 3.765 2.040 -0.107; H 2.664 3.404 -0.329; H 3.167 2.398 -1.727; Zn -2.320 -1.922 0.526; Cl -0.185 -1.840 1.336; O -3.253 -3.627 -0.003; C -4.076 -3.409 0.934; C -5.212 -4.342 1.183; O -3.931 -2.370 1.645; H -6.093 -3.951 0.671; H -4.991 -5.330 0.786; H -5.436 -4.387 2.247"}}, {"species": "ZnCl(OAc)", "name": "(acetato)chlorozinc", "formula": "C2H3ClO2Zn", "spin": "singlet", "starts_relaxed": {"by the learned potential": 24, "by DFT, until clearly higher": 1}, "in_PBE0-D3(BJ)": {"bonds_to_the_centre": [{"ligand": "Cl", "count": 1, "distances_Å": {"Zn–Cl": 2.083}, "bond_order": 0.52, "relaxed_force_constant_N_per_m": 255, "ligand's_intrinsic_charge_e": -0.68}, {"ligand": "OAc", "count": 1, "binds": "by 2 of its 2 possible donor atoms", "distances_Å": {"Zn–O": [2.0, 2.003]}, "sum_of_those_bonds'_orders": 0.42, "ligand's_intrinsic_charge_e": -0.73}], "angles_degrees": {"Cl–Zn–O": [147], "O–Zn–O": [66]}, "centre's_charge_e": {"intrinsic": 1.41, "Bader": 1.23}, "dipole_moment_D": 3.55, "highest_filled_level_eV": -8.49, "orbital_gap_eV": 7.39, "zero_point_energy_kJ_per_mol": 137.8, "entropy_at_298_K_J_per_mol_K": 364, "strongest_harmonic_infrared_bands_[cm⁻¹,km/mol]": [[470, 80], [732, 66], [1448, 70], [1525, 244], [1578, 277]], "atoms_Å": "Zn 0.000 0.000 0.000; Cl -0.088 1.853 -0.947; O -0.866 -1.274 1.280; C 0.091 -2.073 1.057; C 0.140 -3.411 1.708; O 0.999 -1.715 0.248; H 1.170 -3.685 1.926; H -0.470 -3.424 2.607; H -0.258 -4.145 1.004"}}], "notes_on_the_results": {"remarks": ["The dimer is bridged by 2 Cl."]}, "run_times": ["search over shapes, conformers and spins, with the learned potential OrbMol-v2, 2 runs (9 to 18 atoms): 25 to 241 s each on 4 vCPUs (AMD EPYC).", "PBE0-D3(BJ) relaxations and vibrations, in the DFT code (18 atoms): 1,126 s on 8 vCPUs (AMD EPYC).", "single points in four functionals, with PBE0's charges and bond orders, in the DFT code (18 atoms): 228 s on 8 vCPUs (AMD EPYC).", "PBE0-D3(BJ) relaxations and vibrations, in the DFT code (9 atoms): 183 s on 4 vCPUs (AMD EPYC).", "single points in four functionals, with PBE0's charges and bond orders, in the DFT code (9 atoms): 97 s on 4 vCPUs (AMD EPYC).", "CCSD(T) in a triple-zeta basis, and MP2 in a quadruple-zeta one, in the DFT code (18 atoms): 31 s on one H200.", "CCSD(T) in a triple-zeta basis, and MP2 in a quadruple-zeta one, in the DFT code (9 atoms): 68 s on 16 vCPUs (AMD EPYC)."]}